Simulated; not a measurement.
{"formula": "C3H8NO5P", "space_group": "P2_1/c", "property": "refractive index and optical absorption", "method": {"name": "r²SCAN+rVV10 by independent particles, moved to HSE06's gap, without excitons, local fields, phonons or spin–orbit coupling", "program": "dft", "known_error": "In our tests on three crystals of molecules or rare-gas atoms the refractive index was 6 to 9% too high, partly because their relaxed cells are denser than the measured ones."}, "notes": ["The onsets rest on HSE06's gap, which is too narrow in such crystals, and leave out excitons, which lower a real edge and so take back much of that error, or reverse it. In our two tests, that gap lay 0.3 and 0.4 eV above the measured edge of absorption.", "The remaining notes are on the crystal's structure and ground state.", "In a crystal of molecules, the gap in r²SCAN+rVV10 was typically 35 to 45% narrower than by G₀W₀ in our tests."], "values": {"refractive_index_at_long_wavelengths": 1.57, "electronic_permittivity": 2.47, "refractive_index_at_589_nm": 1.58, "refractive_index_at_589_nm_by_polarisation": {"along b": 1.57, "at 32° from c": 1.58, "at 50° from a": 1.6}, "birefringence_at_long_wavelengths": 0.023, "birefringence_at_589_nm": 0.026, "abbe_number": 74, "onset_of_direct_absorption_at_1_per_μm_eV": 7.23, "onset_above_band_gap_eV": 0.11, "onset_of_direct_absorption_at_10_per_μm_eV": 8.12, "direct_absorption_at_589_nm_per_μm": 0, "efficiency_of_an_ideal_solar_cell_0.5_μm_thick_by_direct_absorption_percent": 0.0}, "structure": {"cell": {"a": 8.659, "b": 7.862, "c": 9.648, "beta": 107.09}, "sites": [["C", "4e", 0.0137, 0.1084, 0.3512], ["C", "4e", 0.1171, 0.0384, 0.2625], ["C", "4e", 0.3423, 0.2467, 0.3237], ["H", "4e", 0.0828, 0.0945, 0.1542], ["H", "4e", 0.0982, 0.5987, 0.7515], ["H", "4e", 0.2161, 0.6132, 0.1594], ["H", "4e", 0.2677, 0.1687, 0.8666], ["H", "4e", 0.3189, 0.0232, 0.4396], ["H", "4e", 0.3235, 0.2229, 0.7097], ["H", "4e", 0.3525, 0.5068, 0.7776], ["H", "4e", 0.5044, 0.614, 0.3893], ["P", "4e", 0.4471, 0.7236, 0.5721], ["O", "4e", 0.0685, 0.1745, 0.4696], ["O", "4e", 0.1393, 0.5872, 0.2193], ["O", "4e", 0.3515, 0.6203, 0.0865], ["O", "4e", 0.3951, 0.5543, 0.6162], ["O", "4e", 0.4521, 0.7218, 0.4096], ["N", "4e", 0.2907, 0.0679, 0.3332]], "relaxed_in": "r²SCAN+rVV10", "starting_structure": "a measured one from the Crystallography Open Database"}, "ground_state": {"method": "r²SCAN+rVV10", "program": "dft", "energy_above_hull_meV_per_atom": 156, "magnetic_order": "none"}, "notes_on_the_results": {"notes": ["Every transition is moved up by 1.36 eV, which makes the least direct gap 7.12 eV, as in HSE06. That is also its band gap.", "The transition across r²SCAN+rVV10's least direct gap, at Γ, is forbidden or nearly so: its Kane energy 2|p|²/m is under 0.01 eV. The first transition at that point whose mean Kane energy is 1 eV or more lies 0.82 eV higher.", "Some polarisation reaches 1 per μm at 7.19 eV, and each has done so by 7.44 eV. But they don't all reach it at once until 7.92 eV.", "Up to 14 eV, the mean ε₂, smoothed by 0.1 eV, has peaks of 1.6 at 8.3 eV, 1.2 at 8.8 eV, 2.3 at 10.4 eV and 2.9 at 13.2 eV."]}, "run_times": {"this_property": ["HSE06 single point with band energies (72 atoms, 12 k-points, bands at 7 k-points): 60 s on 16 vCPUs (Intel Xeon).", "r²SCAN+rVV10 single point with independent-particle optics (72 atoms, 30 k-points, 290 bands, k·p interpolation between the k-points): 54 s on 16 vCPUs (Intel Xeon).", "r²SCAN+rVV10 single point with independent-particle optics (72 atoms, 30 k-points, 1 k-point for the optics, 119 empty bands): 53 s on 16 vCPUs (Intel Xeon).", "Together these used 45 vCPU-minutes."]}}